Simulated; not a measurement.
{"formula": "Y5ZnIn4", "space_group": "P4/mmm", "property": "phonon-limited electrical resistivity", "method": {"name": "An attempt at harmonic phonons and their coupling to the electrons by linear response in r²SCAN, without spin–orbit coupling", "program": "dft", "known_error": "In our tests, several metals that have been made had an imaginary phonon in PBEsol, and of the 48 that didn't, three had one in r²SCAN."}, "notes": ["The run wasn't on the structure given, but on the one to which it relaxes again in r²SCAN without moments."], "caution": "The crystal's structure or ground state is in some doubt; see the notes after the results.", "structure": {"cell": {"a": 3.595, "c": 19.86}, "sites": [["Y", "1a", 0, 0, 0], ["Y", "2g", 0, 0, 0.208], ["Y", "2g", 0, 0, 0.413], ["Zn", "1d", 0.5, 0.5, 0.5], ["In", "2h", 0.5, 0.5, 0.1044], ["In", "2h", 0.5, 0.5, 0.3121]], "relaxed_in": "r²SCAN", "starting_structure": "a calculated one from the Alexandria database"}, "values": {"resistivity_300K_microohm_cm": null}, "ground_state": {"method": "r²SCAN", "program": "dft", "energy_above_hull_meV_per_atom": 24, "magnetic_order": "antiferromagnetic", "kind_of_order_is_decided_in_this_method": false}, "notes_on_the_results": {"notes": ["No value is given. The ground state has moments, which a run in PBEsol didn't keep, and this calculation is of the crystal without them.", "In r²SCAN it has an imaginary harmonic phonon, of 1.6i meV at q = (0.5, 0, 0) in the reciprocal axes of the cell that is given, which is small enough to be an error of the meshes or the functional. In that phonon, In has 61% of the atoms' mean square displacement and Y 39%. That displacement is 61% in the plane of a and b and 39% along c. Of the mean square motion between In and its nearest neighbours (Y), 1% is along the bonds and the rest across them. There were 2 runs, in which the phonons' mesh, the k-points and the Fermi surface's mesh stood for supercells of the following widths. At 14, 29 and 87 Å, a calculated phonon was imaginary, at 1.9i meV. At 14, 43 and 87 Å, a calculated phonon was imaginary, at 1.6i meV.", "The remaining notes are on the crystal's structure and ground state.", "The magnetic order is undecided, since the lowest states are too close to rank with confidence. DFT often gives a metal weak moments that the real one lacks, so this one's may not be real."]}, "run_times": {"this_property": ["r²SCAN single point, 2 runs (10 atoms): 9 s (50 k-points) and 26 s (392 k-points) on 4 vCPUs (Intel Xeon).", "r²SCAN relaxation (10 atoms, 144 k-points, 4 steps): 7 s on 16 vCPUs (Intel Xeon).", "r²SCAN DFPT electron–phonon coupling with its ground state, Boltzmann resistivity and Eliashberg equations, completed despite an imaginary phonon, 2 runs (10 atoms, 16-point q-mesh, 3,456-point fine k- and q-mesh): 29 min (128 k-points) and 36 min (432 k-points) on 60 vCPUs (Intel Xeon).", "Together these used 65 vCPU-hours."]}}